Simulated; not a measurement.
{"formula": "Ti3Zn2N", "space_group": "P4_132", "property": "plasma frequency and Fermi velocity", "method": {"name": "r²SCAN", "program": "The DFT code and BoltzTraP2 26.3.1", "known_error": "In our tests on 28 metals, its plasma frequencies missed the measured ones by 13% in the median and were mostly too high, most of all in the magnets Fe and FeSn, at 1.7 and 2.6 times the measured."}, "notes": ["BoltzTraP2 interpolated the bands from 182 irreducible k-points. The sums over the Fermi surface are at 300 K, without spin–orbit coupling. The plasma frequency is Drude's, unscreened. All electrons are taken to have one mean free path λ, which isn't calculated. Correlations that make electrons heavier are left out.", "These are the figures of the magnetic order that is given, and can change much with that order.", "The remaining notes are on the crystal's structure and ground state.", "r²SCAN can give a metal moments that are too large, or that the real one lacks, and can choose the wrong order."], "structure": {"cell": {"a": 6.825}, "sites": [["Ti", "12d", 0.125, 0.2098, 0.4598], ["Zn", "8c", 0.0732, 0.0732, 0.0732], ["N", "4a", 0.375, 0.375, 0.375]], "relaxed_in": "r²SCAN", "starting_structure": "a calculated one from the Alexandria database"}, "values": {"plasma_frequency_eV": 2.17, "rms_fermi_velocity_1e5_m_per_s": 1.7, "resistivity_times_mean_free_path_1e-16_ohm_m2": 22.5, "spin_polarisation_of_current_percent": 51}, "ground_state": {"method": "r²SCAN", "program": "dft", "energy_above_hull_meV_per_atom": 48, "magnetic_order": "ferromagnetic"}, "notes_on_the_results": {"notes": ["The mean plasma frequency is 1.89 eV for the majority spin and 1.08 eV for the minority spin, which add in squares. In these sums the two spins have 0.21 and 0.62 states per eV and atom, with root-mean-square velocities of 2.95 and 0.98 × 10⁵ m/s. With one relaxation time, the current's spin polarisation is 51%, in favour of the majority spin."]}, "run_times": {"this_property": ["r²SCAN single point with band energies, 7 runs (24 atoms, 432 k-points, spin-polarised): from 45 s (bands at 19 k-points) to 3.8 min (bands at 320 k-points) on 16 vCPUs (AMD EPYC), summing to 16 min.", "BoltzTraP2, band interpolation and Boltzmann transport, 4 runs (24 atoms, 25 bands): from 3 s (85 irreducible k-points) to 6 s (182 irreducible k-points) on 4 vCPUs (AMD EPYC), summing to 17 s.", "Together these used 4.3 vCPU-hours."]}}